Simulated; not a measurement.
{"formula": "Ba2LuTaO6", "space_group": "Fm-3m", "property": "quasiparticle band gap", "method": {"name": "G₀W₀ from r²SCAN with the DFT code's correction for the incomplete basis and the self-energy's off-diagonal terms, without phonons or spin–orbit coupling, but for the values that name the coupling", "program": "The DFT code, with the basis correction and the off-diagonal terms from", "known_error": "In our tests on 3 compounds of Lu, G₀W₀ from r²SCAN with the basis correction and the self-energy's diagonal alone was 0.5 eV (8%) wider than the one measured band gap, of 5.79 eV. It lay from 0 to 0.12 eV below the 2 measured optical gaps, which excitons can lower, and differed from them by 4% in the median. Spin–orbit coupling was included in 2 of those tests. This record also has the off-diagonal terms, which usually narrow the gaps of Lu's oxides. With them and with spin–orbit coupling, in one compound of Lu, G₀W₀ from r²SCAN was 0.1 eV (1%) wider than the one measured band gap, of 5.79 eV."}, "notes": ["For the gap with spin–orbit coupling, each band edge is moved as the coupling moves it in r²SCAN.", "r²SCAN puts lutetium's filled 4f level too high, so the change that the coupling makes there may be far too large.", "Excitons absorb light below this gap: by some tens of meV in a covalent semiconductor, by up to several tenths of an eV in an oxide, and by 1 to 4 eV where molecular ions or separate groups, such as NO₂⁻ or VO₄³⁻, hold them.", "Coordinates of k are in the reciprocal axes of the conventional cell."], "caution": "Some of these results are doubtful; see the notes after them.", "structure": {"cell": {"a": 8.385}, "sites": [["Ba", "8c", 0.25, 0.25, 0.25], ["Lu", "4a", 0, 0, 0], ["Ta", "4b", 0.5, 0.5, 0.5], ["O", "24e", 0.2621, 0, 0]], "relaxed_in": "r²SCAN", "starting_structure": "a calculated one from the Materials Project"}, "values": {"band_gap_eV": 5.49, "gap_type": "direct, or nearly so", "valence_top_at": "Γ", "conduction_bottom_at": "Γ", "least_direct_gap_eV": 5.49, "numerical_error_eV": 0.25, "quasiparticle_weight_at_valence_top": 0.76, "quasiparticle_weight_at_conduction_bottom": 0.83, "gap_between_the_same_states_in_r²SCAN_eV": 4.05, "gap_between_the_same_states_with_bare_exchange_eV": 13.8, "band_gap_with_spin_orbit_eV": 5.26, "gap_type_with_spin_orbit": "direct", "least_direct_gap_with_spin_orbit_eV": 5.26}, "ground_state": {"method": "r²SCAN", "program": "dft", "energy_above_hull_meV_per_atom": 0, "band_gap_eV": 3.96, "band_gap_with_spin_orbit_eV": 3.73, "magnetic_order": "none"}, "notes_on_the_results": {"notes": ["Other k-points, in another valley or along a flat band, lie so near an edge in energy that whether the gap is direct is too close to tell. Taken at face value, the valence band is 0.02 eV lower at a point near k = (0.57, 0, 0) than at Γ.", "In r²SCAN, G₀W₀'s two edge states lie 0.09 eV farther apart than r²SCAN's own band edges.", "On 128 k-points, with the screening and the empty bands cut off at 100 eV, G₀W₀'s gap is an unconverged 5.15 eV between the two states that form the edges with the basis correction, but before the bands mix. Extrapolating the mesh, from 64 and 128 points, changes that by 0.00 eV. The DFT code's own correction for the incomplete basis, taken from two further runs on that finer mesh, one without it and one with it and with the program's own choice of bands and screening cutoff, changes it by +0.35 eV. The self-energy's off-diagonal terms, which let the bands mix, are from one more run on that mesh, and change the gap by 0.00 eV. The numerical error is about ±0.25 eV, mostly from the basis. The basis's share of that error isn't measured for this crystal, but is taken as 40% of the correction, and at least 0.25 eV. That of the mixing isn't estimated, and is left out.", "Where r²SCAN mixes Lu's filled 4f levels into the valence top, the off-diagonal terms can undo part of that and raise the top, though no second code has checked by how much.", "The weights Z, the gaps between the same states and any remark on the bands' order are for the states before they mix.", "The compact f levels of Lu converge very slowly with the basis in GW, so where they form a band edge, the gap rests on the DFT code's correction for that basis, and may be off by a few tenths of an eV. Its accuracy isn't established for Lu, where the error may be larger.", "The quasiparticle equation is linearised, but for the off-diagonal terms' effect, which is the difference between its roots with and without them. The weights Z are from the runs without the basis correction.", "The DFT code gives the quasiparticle levels and their correction for the basis, and our own scripts extrapolate them in k-points and interpolate them onto a denser mesh of k-points."]}, "run_times": {"this_property": ["G₀W₀@r²SCAN quasiparticle energies with their ground state, 2 runs (10 atoms, 382 bands, 100 eV screening cutoff): 7 s (16 k-points) and 24 s (4×4×4 k-mesh) on 4 vCPUs (Intel Xeon).", "G₀W₀@r²SCAN quasiparticle energies with their ground state (10 atoms, 128 k-points, 382 bands, 100 eV screening cutoff): 49 s on 16 vCPUs (Intel Xeon).", "r²SCAN single point with band energies, 3 runs (10 atoms, 4×4×4 k-mesh): from 8 s (bands at 4 k-points) to 10 s (bands at 5 k-points) on 4 vCPUs (Intel Xeon), summing to 26 s.", "G₀W₀@r²SCAN quasiparticle energies without the basis correction, with their ground state (10 atoms, 128 k-points, 382 bands, 100 eV screening cutoff): 49 s on 4 vCPUs (Intel Xeon).", "G₀W₀@r²SCAN quasiparticle energies with the basis correction, with their ground state (10 atoms, 128 k-points, 269 bands, 100 eV screening cutoff): 50 s on 4 vCPUs (Intel Xeon).", "G₀W₀@r²SCAN quasiparticle energies with the basis correction and off-diagonal terms, with their ground state (10 atoms, 128 k-points, 269 bands, 100 eV screening cutoff): 1.7 min on 4 vCPUs (Intel Xeon).", "r²SCAN+SOC single point with band energies (10 atoms, 4×4×4 k-mesh, with a search for the band edges over many further k-points): 10 s on 16 vCPUs (Intel Xeon).", "Together these used 33 vCPU-minutes."]}}